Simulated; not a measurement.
{"formula": "SrSiO3", "space_group": "P-1", "property": "point defect", "of": {"defect": "O vacancy", "site": ["O", "2i", 0.4254, 0.3718, 0.4004]}, "method": {"name": "r²SCAN supercell at one k-point, searched from several starting structures in PBEsol, corrected for its size, and set against HSE06's band edges", "program": "VASP 6.6.1, with our DFT code for the band edges and the permittivity, and pydefect 0.10.1 for the correction", "known_error": "Seven anion vacancies' levels were 0.6 eV from measured ones on average; formation energies were 0.5 eV off for Schottky and Frenkel pairs, nearly all in halides, and a like calculation of neutral oxygen vacancies was 0.8 eV off."}, "notes": ["The remaining notes are on the crystal's structure and ground state.", "A real form can lie above another if it is made at high pressure or temperature. DFT can also misrank two forms, as r²SCAN puts rutile above anatase, and hcp Co above bcc.", "The gap in r²SCAN is typically 20 to 30% too narrow, by our tests."], "caution": "Some of these results are doubtful; see the notes after them.", "structure": {"cell": {"a": 6.944, "b": 6.957, "c": 9.705, "alpha": 69.54, "beta": 83.24, "gamma": 75.49}, "sites": [["Sr", "2i", 0.0789, 0.4124, 0.3373], ["Sr", "2i", 0.2402, 0.251, 0.9976], ["Sr", "2i", 0.4127, 0.7704, 0.349], ["Si", "2i", 0.0445, 0.0179, 0.7044], ["Si", "2i", 0.2691, 0.7698, 0.9786], ["Si", "2i", 0.3849, 0.6636, 0.7071], ["O", "2i", 0.0318, 0.7413, 0.3943], ["O", "2i", 0.1335, 0.6034, 0.0554], ["O", "2i", 0.1363, 0.1009, 0.2611], ["O", "2i", 0.1373, 0.9937, 0.862], ["O", "2i", 0.2342, 0.8939, 0.622], ["O", "2i", 0.2731, 0.4756, 0.7377], ["O", "2i", 0.3822, 0.8371, 0.0824], ["O", "2i", 0.4254, 0.3718, 0.4004], ["O", "2i", 0.4403, 0.6866, 0.8612]], "relaxed_in": "r²SCAN", "starting_structure": "a calculated one from the Materials Project"}, "values": {"host_band_gap_eV": 6.19, "stable_charges": [2, 0], "further_charges_may_be_stable": true, "transition_levels": [{"charges": "+2/0", "above_valence_band_eV": 2.98, "below_conduction_band_eV": 3.21}], "formation_energy_with_fermi_level_at_valence_band_top_eV": {"+2": -4.71, "+1": -1.46, "0": 1.26}, "formation_energy_with_fermi_level_in_mid_gap_eV": 1.26, "growth_for_these_energies": {"favours_the_defect": "most", "chemical_potentials_from_elements_at_0_K_eV": {"O": -4.74}, "in_equilibrium_with": ["elemental Si", "solid Sr₂SiO₄ from the Materials Project"]}, "opposite_growth": {"chemical_potentials_from_elements_at_0_K_eV": {"O": -1.1}, "in_equilibrium_with": ["O₂ gas at 1000 K and 1 bar"], "adds_to_formation_energy_eV": 3.64}, "capture_of_a_carrier": {"charge_before": 1, "captures": "hole", "zero_phonon_line_eV": 3.24, "relaxation_energy_eV": 3.35, "mean_phonon_energy_meV": null, "huang_rhys_factor": null, "classical_barrier_to_nonradiative_capture_eV": null, "emission_peak_if_radiative_eV": null, "emission_width_at_300_K_eV": null}}, "ground_state": {"method": "r²SCAN", "program": "our DFT code", "energy_above_hull_meV_per_atom": 16, "magnetic_order": "none"}, "notes_on_the_results": {"notes": ["Charges from +2 to 0 were calculated, in a supercell of 90 atoms whose images lie 11.0 Å apart. There, at one mean-value k-point, away from Γ, VASP relaxed eight defect structures with PBEsol, and then, with r²SCAN, the best at each charge that the defect held. A relaxation stops, often at its first step in the second functional, once it is predicted to gain under 4 meV more in the first or 8 meV in the second, and that gain is counted. One that runs out of steps may have up to 50 meV left. The size correction (after Kumagai and Oba) uses a static permittivity of 7.7 to 8.3 by axis. Of three sites it is on the one that is lowest at a charge of +2, by 1.08 and 1.25 eV in PBEsol. Its other charges were started only there, and on another site its levels may differ. Of the nine sites that O has, only three were calculated.", "Aligned by the mean electrostatic potential, HSE06's valence-band top lies 0.81 eV below r²SCAN's, and its conduction-band bottom 0.23 eV above r²SCAN's, whose gap is 5.15 eV with the supercell's settings. Unless it is said below, a deep level stays put while those edges move, so its depth changes by that edge's shift.", "The level (+2/0) takes more than one electron at once (negative U), and there the charge +1 lies 0.26 eV higher.", "At a charge of +2, one O atom nearby moves 2.2 Å, into the empty site (so that the vacancy is then on that atom's site), and then has 1 Si at 1.57 Å, while 2 other O atoms move 1.4 to 1.9 Å. At a charge of 0, its nearest Si (at first 1.61 Å away) moves about 0.15 Å inwards.", "At a charge of +1 the defect can capture a hole from the valence-band top, which frees 3.24 eV. The atoms then rearrange, by 13.7 amu^½ Å in mass-weighted distance, and give 3.35 eV to phonons, which is more than that, so it gives off no light. Of that relaxation, 0.38 eV is the correction for the cell's size, mostly for the ions' polarisation beyond it. The motion and its forces are only those within the cell. An atom moves by 1.5 Å or more, so that distance is too long if a like site lies nearer. By the forces that set off that motion, the phonons' mean energy is 31 meV, and so the Huang–Rhys factor is 108. The two states' parabolas cross 0.00 eV up, which is the classical barrier to capture without light. Any error in HSE06's gap passes into these energies. This capture is at the level (+2/+1), 3.24 eV above the valence-band top and 2.95 eV below the conduction-band bottom. That isn't among the levels above, since the state at a charge of +1 misses being stable by 0.26 eV where it comes nearest. In that state, with one unpaired electron and 66% of the atoms' spin on one Si and one O, its nearest Si (at first 1.61 Å away) moves by under 0.05 Å on average. One pair of parabolas doesn't describe so long a move, so the phonons' energy, the Huang–Rhys factor and the barrier can't be trusted. The hole is taken from its band's edge, though by this method it first traps itself in this crystal, by 0.95 eV, which would lower the zero-phonon line by as much. In our tests in GaN, this method's emission peaks were 0.15 to 0.9 eV too low.", "No run was made at a negative charge, since the search stops where PBEsol shows no level of the defect's own for more electrons, so such a state isn't ruled out.", "O₂ is taken as no richer than at 1000 K and 1 bar, and all else is at 0 K. With the Fermi level less than 2.35 eV above the valence-band top its energy is below zero, so it would form until it had pushed the Fermi level back.", "At a charge of +2 the vacancy has moved from the site that is named to a neighbouring one, which may be of another kind. Only the nearest neighbours are listed, so longer bonds may be left out. HSE06 often makes so wide a gap too narrow, by a few tenths of an eV or, in the widest, by over 2 eV, so levels may lie further from one edge or both than is given, and one just inside the true gap may be missed. The edges' error also passes into the formation energies of charged states, and of those with a shallow or localised carrier.", "The remaining notes are on the crystal's structure and ground state.", "The crystal lies 16 meV per atom above another structure of this formula, a measured one (COD 2006166) in space group C2/c."]}, "run_times": {"this_property": ["Our DFT code, r²SCAN single point (30 atoms, 24 k-points): 8 s on 16 vCPUs (AMD EPYC).", "Our DFT code, HSE06 single point with band energies (30 atoms, 18 k-points, bands at 3 k-points): 2.3 min on 16 vCPUs (AMD EPYC).", "Our DFT code, r²SCAN single point with band energies (30 atoms, 60 k-points, bands at 4 k-points): 12 s on 16 vCPUs (AMD EPYC).", "Our DFT code, r²SCAN DFPT Γ-point phonons, permittivity and Born charges with their ground state (30 atoms, 24 k-points, further k-points of its own for the field's response): 94 s on 16 vCPUs (AMD EPYC).", "pydefect, finite-size charge corrections, 10 runs: 2 to 3 s each on 4 vCPUs, summing to 22 s.", "Its runs, timed or not, include those on the perfect crystal, and any on an element, but not those behind its hull of competing phases."]}}